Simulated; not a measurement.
{"formula": "Sc4TiCo5", "space_group": "P4/mmm", "property": "magnetocrystalline anisotropy and orbital moments", "method": {"name": "r²SCAN with spin–orbit coupling, in the projected form, by second variation, summed by tetrahedra", "program": "dft", "known_error": "On 20 ferromagnetic metals in our tests, given their measured structures and orders, it had the measured easy direction for 16 and the anisotropy constant within a factor of two for 10, but another order can reverse its sign. r²SCAN has no unique form for spins that can tilt. On 60 random magnets with small cells, in the DFT code but with smearing, older PAW data and coarser k-meshes, the spin–orbit part in its multicollinear form, which we trust less, differed from the projected form's by a median of 21%, and had the other sign for 6. In the projected form, second variation came within 10% of self-consistent runs for 56 of the 58 of those that had both."}, "notes": ["The anisotropy is for 0 K, and includes the dipolar energy. We haven't tested the orbital moments against measurements.", "An element's sites are numbered as they come in the structure.", "The remaining notes are on the crystal's structure and ground state.", "r²SCAN puts the magnetic metals Cr, Fe and Co too low in energy beside many of their compounds, so one that has been made can seem unstable, most of all where that element is among its competing phases.", "r²SCAN can give a metal moments that are too large, or that the real one lacks, and can choose the wrong order."], "values": {"anisotropy_constant_MJ_per_m3": -0.044, "anisotropy_energy_meV_per_magnetic_atom": -0.0083, "easy_plane_at_right_angles_to": "c", "direction_is_clear_of_the_k_point_error": true, "spin_magnetisation_T": 0.13, "orbital_moments_μB": {"spins along c": {"Sc1": -0.009, "Sc2": -0.009, "Ti": -0.015, "Co1": 0.038, "Co2": 0.042, "Co3": 0.038}, "spins along a": {"Sc1": -0.009, "Sc2": -0.009, "Ti": -0.017, "Co1": 0.038, "Co2": 0.043, "Co3": 0.04}}}, "structure": {"cell": {"a": 3.098, "c": 15.629}, "sites": [["Sc", "2g", 0, 0, 0.1973], ["Sc", "2g", 0, 0, 0.3989], ["Ti", "1a", 0, 0, 0], ["Co", "1d", 0.5, 0.5, 0.5], ["Co", "2h", 0.5, 0.5, 0.0885], ["Co", "2h", 0.5, 0.5, 0.2961]], "relaxed_in": "r²SCAN", "starting_structure": "a calculated one from the Open Quantum Materials Database"}, "ground_state": {"method": "r²SCAN", "program": "dft", "energy_above_hull_meV_per_atom": 6, "magnetic_order": "ferrimagnetic"}, "notes_on_the_results": {"notes": ["Spin–orbit coupling is added to the collinear state by second variation. In r²SCAN the spin moments within atomic spheres are Sc1 −0.34, Sc2 −0.37, Ti −0.55, Co1 1.12, Co2 1.27, Co3 1.14 μB. The magnetic atoms are taken to be those of Co1, Co2 and Co3.", "The spins lie in the plane at right angles to c. Along c they cost 0.0083 meV per magnetic atom more, so K = −0.044 MJ/m³, to within about 0.011 from the k-points and how they are summed.", "In meV per magnetic atom, the energy along a less that along c is made of −0.0075 from spin–orbit coupling in second variation with smearing, −0.0010 from removing the smearing and +0.0002 from the dipolar fields between the atoms (without a sample's shape). Half the change in each element's spin–orbit energy is Sc −0.0020, Ti +0.0001, Co −0.0055. That splits what two elements cause together equally between them, and would add up to the first part if second order were exact.", "Orbital moments are means over a site's atoms, projected on orthogonalised (Löwdin) atomic orbitals, in second variation, and positive where parallel to the atom's spin.", "The anisotropy field 2|K|/M would be 0.85 T, but no field, magnetic hardness or energy product is given as a value where μ₀M is under 0.2 T.", "The dipolar part is summed over the spin density of the run without spin–orbit coupling. It leaves out each atom's field on itself, taking an atom to be all the points that lie nearest to it.", "In its projected form, r²SCAN sees the spin density only along the direction that is being tested, so a tilt of the spins away from that direction has no exchange field.", "The finest k-mesh has 2,304 points. The directions' energies are summed on it by tetrahedra, which have no smearing but converge more slowly with the k-mesh. The density, the spin and orbital moments and the elements' shares have a Gaussian smearing of 0.1 eV. The PAW data and the cutoff, of 561 eV, are the defaults of the DFT code."]}, "run_times": {"this_property": ["r²SCAN single point (10 atoms, 288 k-points, spin-polarised): 16 s on 4 vCPUs (AMD EPYC).", "NumPy and SciPy, dipolar sum over the spin density: 4 s on 4 vCPUs (AMD EPYC).", "r²SCAN single point with force-theorem magnetic anisotropy, continued from the converged state (10 atoms, 288 k-points, 2,304-point k-mesh for the non-self-consistent bands, spin-polarised): 2.6 min on 4 vCPUs (AMD EPYC).", "Together these used 12 vCPU-minutes."]}}